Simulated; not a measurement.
{"formula": "YZn3", "space_group": "Cmcm", "property": "plasma frequency and Fermi velocity", "method": {"name": "r²SCAN", "program": "The DFT code and BoltzTraP2 26.3.1", "known_error": "In our tests on 28 metals, its plasma frequencies missed the measured ones by 13% in the median and were mostly too high, most of all in the magnets Fe and FeSn, at 1.7 and 2.6 times the measured."}, "notes": ["BoltzTraP2 interpolated the bands from 552 irreducible k-points. The sums over the Fermi surface are at 300 K, without spin–orbit coupling. The plasma frequency is Drude's, unscreened. All electrons are taken to have one mean free path λ, which isn't calculated. Correlations that make electrons heavier are left out."], "structure": {"cell": {"a": 6.488, "b": 10.496, "c": 4.318}, "sites": [["Y", "4c", 0, 0.152, 0.25], ["Zn", "4c", 0, 0.6536, 0.25], ["Zn", "8g", 0.2041, 0.4206, 0.25]], "relaxed_in": "r²SCAN", "starting_structure": "a calculated one from the Open Quantum Materials Database"}, "values": {"plasma_frequency_eV": 4.76, "rms_fermi_velocity_1e5_m_per_s": 6.03, "resistivity_times_mean_free_path_1e-16_ohm_m2": 14.0, "lowest_plasma_frequency_eV": 3.84, "highest_plasma_frequency_eV": 5.68, "resistivity_times_mean_free_path_along_best_axis_1e-16_ohm_m2": 10.1, "resistivity_times_mean_free_path_along_worst_axis_1e-16_ohm_m2": 19.7}, "ground_state": {"method": "r²SCAN", "program": "dft", "energy_above_hull_meV_per_atom": 54, "magnetic_order": "none"}, "notes_on_the_results": {"notes": ["The plasma frequency is 5.68 eV along c, 4.57 along b and 3.84 along a, with a root mean square of 4.76. On their own k-mesh, these sums have 0.44 states per eV and atom at the Fermi level.", "The resistivity times λ is 10.1 × 10⁻¹⁶ Ω m² along c, 15.4 along b and 19.7 along a, with a harmonic mean of 14.0.", "The remaining notes are on the crystal's structure and ground state.", "The crystal lies 54 meV per atom above another structure of this formula, a measured one (COD 2106397) in space group Pnma."]}, "run_times": {"this_property": ["r²SCAN single point with band energies (8 atoms, 300 k-points, bands at 92 k-points): 28 s on 4 vCPUs (Intel Xeon).", "r²SCAN single point with band energies, 4 runs (8 atoms, 300 k-points): from 11 s (bands at 237 k-points) to 21 s (bands at 320 k-points) on 16 vCPUs (Intel Xeon), summing to 69 s.", "BoltzTraP2, band interpolation and Boltzmann transport, 3 runs (8 atoms, 6 bands): from 6 s (92 irreducible k-points) to 8 s (552 irreducible k-points) on 4 vCPUs (Intel Xeon), summing to 22 s.", "Together these used 22 vCPU-minutes."]}}